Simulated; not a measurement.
{"formula": "Mn4GeAs3", "space_group": "Pmm2", "property": "electric field gradients and quadrupole couplings", "method": {"name": "r²SCAN", "program": "dft", "known_error": "In our tests on 74 crystals, none a known magnet or with a U, 83 quadrupole couplings lay typically 10% from the measured ones, but small ones can be far off, and in four salts with nearly degenerate d orbitals Fe's Mössbauer splittings were mostly 1.6 to 3 times too large."}, "notes": ["The gradients are for atoms at rest. Vzz is the tensor's principal value of largest size. A coupling is the size of eQVzz/h, for the isotope's tabulated quadrupole moment Q (Stone, IAEA, INDC(NDS)-0833, 2021). A site's number counts its element's sites in the structure's order.", "The gradients are those of the magnetic state, whose order, uneven filling of the orbitals or slight distortion can give a site a gradient or an asymmetry that the structure's symmetry forbids. Where it makes a site's atoms differ, the largest is given. An NQR line leaves out the hyperfine field of that order, which would split it.", "The remaining notes are on the crystal's structure and ground state.", "r²SCAN can give a metal moments that are too large, or that the real one lacks, and can choose the wrong order.", "r²SCAN's large moments on Mn made several metals' volumes over 5% too large in our tests."], "caution": "Some of these results are doubtful; see the notes after them.", "structure": {"cell": {"a": 3.723, "b": 5.7, "c": 6.435}, "sites": [["Mn", "2g", 0, 0.2502, 0], ["Mn", "2h", 0.5, 0.2479, 0.5007], ["Ge", "1a", 0, 0, 0.3335], ["As", "1b", 0, 0.5, 0.6641], ["As", "1c", 0.5, 0, 0.8345], ["As", "1d", 0.5, 0.5, 0.1695]], "relaxed_in": "r²SCAN", "starting_structure": "a guess, made by putting other elements into another crystal's structure, and relaxing or resizing it with learned potentials"}, "values": {"sites": {"Mn1": {"Vzz_1e21_V_per_m2": -3.01, "asymmetry": 0.01, "isotope": "55Mn", "quadrupole_coupling_size_MHz": 24.0, "highest_NQR_line_MHz": 7.19}, "Mn2": {"Vzz_1e21_V_per_m2": -3.2, "asymmetry": 0.07, "isotope": "55Mn", "quadrupole_coupling_size_MHz": 25.5, "highest_NQR_line_MHz": 7.66}, "Ge": {"Vzz_1e21_V_per_m2": 1.74, "asymmetry": 0.13, "isotope": "73Ge", "quadrupole_coupling_size_MHz": 8.26, "highest_NQR_line_MHz": 1.38}, "As1": {"Vzz_1e21_V_per_m2": -1.05, "asymmetry": 0.69, "Vzz_axis": "along c", "isotope": "75As", "quadrupole_coupling_size_MHz": 7.89, "highest_NQR_line_MHz": 4.24}, "As2": {"Vzz_1e21_V_per_m2": 0.94, "asymmetry": 0.67, "Vzz_axis": "along b", "isotope": "75As", "quadrupole_coupling_size_MHz": 7.08, "highest_NQR_line_MHz": 3.8}, "As3": {"Vzz_1e21_V_per_m2": 0.93, "asymmetry": 0.76, "Vzz_axis": "along b", "isotope": "75As", "quadrupole_coupling_size_MHz": 6.98, "highest_NQR_line_MHz": 3.81}}}, "ground_state": {"method": "r²SCAN", "program": "dft", "energy_above_hull_meV_per_atom": 12, "magnetic_order": "ferromagnetic"}, "notes_on_the_results": {"notes": ["At As1, a coarser mesh of k-points changes the gradient by 6%.", "At As2, a coarser mesh of k-points changes the gradient by 13%.", "By Löwdin's projections, As1's p orbital along the axis of Vzz holds 1.34 electrons, and the two across it 1.33 each on average; As2's p orbital along the axis of Vzz holds 1.33 electrons, and the two across it 1.32 each on average; As3's p orbital along the axis of Vzz holds 1.33 electrons, and the two across it 1.33 each on average. These counts move charge from anions to cations, so they compare only between sites with like neighbours, and to about 0.03 electron. In our tests an imbalance of under 0.2 electron followed the gradient poorly.", "At Mn1, Mn2 and Ge, a coarser mesh of k-points may change the gradient by up to a quarter, or by 0.04 × 10²¹ V/m² where it is small."]}, "run_times": {"this_property": ["r²SCAN single point with electric field gradients, 2 runs (8 atoms, spin-polarised): 91 s (1,344 k-points) and 2.5 min (2,880 k-points) on 16 vCPUs (AMD EPYC).", "r²SCAN single point (8 atoms, 704 k-points, spin-polarised): 60 s on 16 vCPUs (AMD EPYC).", "Together these used 80 vCPU-minutes."]}}